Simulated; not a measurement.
{"material": "amorphous Ga₃₀Ge₃₀W₂₀Zn₂₀ oxide", "nominal_atomic_percent": {"Ga": 10.53, "Ge": 10.53, "O": 64.91, "W": 7.02, "Zn": 7.02}, "how_its_cells_were_made": "The learned potential PET-MAD-S 1.6 cooled 6 melts of about 99 atoms (starting temperature 3000 to 3600 K) at 66 to 79 K/ps, with its pressure corrected to DFT's, to 45% of their starting temperature, and then to 300 K in a few ps. VASP, in r²SCAN+rVV10 without spin, then relaxed each glass's atoms and volume at 0 K. Springs kept the hot anions from pairing. So fast a quench leaves more disorder than a real glass has, and the composition may really crystallise or unmix.", "cell": "Number 3 of 6. One cell's values scatter about the glass's.", "atoms_in_the_cell": {"Ga": 12, "Ge": 10, "O": 66, "W": 7, "Zn": 7}, "structure": {"method": "A learned potential's quench, last relaxed in r²SCAN+rVV10 by our DFT code.", "cubic_cell_side_angstrom": 11.327, "positions_angstrom": {"Ga": [[1.74, 9.83, 0.4], [0.92, 1.38, 4.6], [8.69, 4.31, 10.2], [2.16, 8.49, 3.41], [1.97, 5.82, 9.57], [8.34, 10.24, 9.9], [2.01, 1.49, 1.74], [2.42, 8.61, 8.79], [4.81, 9.97, 4.97], [5.73, 10.35, 7.69], [11.28, 10.29, 2.63], [6.98, 8.16, 5.43]], "Ge": [[10.62, 7.92, 9.99], [2.38, 10.37, 6.23], [3.44, 0.27, 10.27], [9.32, 3.37, 7.1], [0.4, 3.82, 0.06], [6.25, 5.23, 2.64], [5.82, 9.71, 10.58], [9.26, 0.46, 4.66], [9.94, 0.3, 7.73], [4.44, 6.46, 4.55]], "O": [[1.32, 0.4, 6.09], [4.84, 11.24, 3.58], [0.19, 0.12, 8.49], [0.86, 2.84, 1.38], [10.21, 6.1, 2.71], [9.49, 4.48, 8.51], [3.05, 4.25, 9.36], [7.67, 2.83, 10.42], [10.05, 4.62, 6.11], [5.2, 8.15, 11.03], [7.77, 2.77, 6.93], [6.75, 1.31, 1.72], [1.71, 9.16, 7.24], [3.79, 4.74, 4.18], [10.03, 4.32, 0.21], [9.52, 10.9, 6.23], [5.52, 6.41, 1.58], [11.04, 7.03, 6.03], [10.37, 7.04, 0.13], [6.14, 5.87, 4.27], [5.47, 4.32, 11.21], [2.65, 1.08, 8.85], [0.36, 8.7, 3.58], [8.55, 8.0, 4.57], [6.3, 0.72, 7.58], [8.28, 7.64, 1.67], [4.1, 6.25, 6.32], [5.24, 8.15, 4.62], [4.63, 8.69, 7.95], [5.53, 5.86, 9.1], [0.02, 9.88, 0.88], [6.46, 9.87, 5.96], [2.86, 9.66, 4.65], [8.04, 5.89, 10.87], [2.64, 9.87, 10.11], [8.73, 0.44, 8.97], [1.48, 2.92, 7.15], [7.26, 10.41, 0.06], [0.86, 5.47, 8.05], [2.7, 8.89, 1.66], [10.42, 2.05, 7.51], [10.46, 1.73, 4.64], [3.69, 2.02, 2.2], [9.62, 10.61, 3.34], [5.52, 3.17, 8.48], [7.64, 0.9, 4.41], [6.87, 9.42, 9.06], [6.62, 7.12, 6.95], [7.84, 4.85, 1.94], [4.91, 10.89, 9.56], [1.13, 0.38, 2.99], [0.54, 2.79, 9.86], [9.95, 9.47, 9.76], [2.29, 2.56, 4.32], [4.23, 1.89, 10.69], [5.02, 2.29, 4.99], [5.56, 3.63, 2.58], [6.74, 9.73, 2.59], [3.21, 7.02, 3.41], [3.2, 6.94, 8.84], [1.01, 7.74, 9.77], [2.25, 0.37, 0.29], [9.88, 7.04, 8.59], [1.33, 5.25, 11.16], [4.07, 10.82, 6.52], [4.76, 10.65, 0.74]], "W": [[1.06, 1.83, 8.4], [5.86, 11.17, 2.1], [9.16, 6.18, 1.28], [4.58, 3.5, 9.89], [10.65, 5.94, 7.35], [5.01, 6.93, 7.77], [3.99, 3.0, 3.78]], "Zn": [[10.37, 7.39, 4.23], [6.16, 6.37, 10.98], [8.44, 9.09, 3.0], [7.16, 1.89, 8.78], [4.26, 7.81, 1.45], [6.58, 1.47, 5.88], [6.76, 3.02, 0.88]]}}, "density": {"method": "The volume that VASP's r²SCAN+rVV10 gave after the learned potential's quench.", "known_error": "It was 4% from the measured density (root mean square) in 45 oxide glasses and dense films.", "g_per_cm3": 4.99}, "thermal_conductivity": {"method": "Calculated by the harmonic theory of Allen and Feldman, in r²SCAN+rVV10 without spin, by our plane-wave PAW DFT code. That relaxed the cell's atoms again at its volume, to 0.003 eV/Å, and found its force constants by perturbation theory, at 500 eV and Γ. They were interpolated to 4×4×4 wavevectors, with the long-ranged forces of the Born charges. A mode's diffusivity sums its couplings to the others by the heat flux, and we gave that sum's delta function a Gaussian's standard deviation of 1 meV, which is four spacings of the lower half of the modes. The modes have Bose–Einstein statistics, and the structure is frozen at every temperature. Anharmonicity, the long free paths of sound waves, any electrons' heat and a film's interfaces are left out.", "known_error": "It usually reads low, and it failed its check on films. For about 55 bulk oxide glasses at room temperature, it gave a median 0.8 of the measured value, and 0.65 to 1.1 for eight in ten. About a quarter of those were measured as diffusivities, which we multiplied by our own heat capacities. For 19 oxide and nitride films the median was 0.8 too, but that range was 0.5 to 1.6, and it predicted the changes between one laboratory's films no better than assuming none. In–Zn and In–Ga–Zn oxides read 0.45 to 0.75, and no oxide of Hf or Zr could be checked. Other temperatures are nearly unchecked, and the cold values can be much lower still, as Si₃N₄'s was at 100 K.", "cautions": ["Some of these results are doubtful; see the notes after them."], "at_300_k_w_per_m_k": 0.586, "along_x_y_and_z_at_300_k_w_per_m_k": [0.574, 0.613, 0.571], "by_temperature_w_per_m_k": {"100 K": 0.356, "150 K": 0.453, "200 K": 0.514, "250 K": 0.555, "300 K": 0.586, "400 K": 0.626, "500 K": 0.651, "600 K": 0.666}, "notes_on_the_results": {"cautions": ["In this cell, some interpolated modes away from Γ are imaginary, and are left out."]}}, "dielectric_response": {"method": "Perturbation theory in r²SCAN+rVV10 by our DFT code, on a shifted 2×2×2 mesh, with the ions' part from the harmonic modes at Γ. One soft mode can dominate that part in a cell.", "known_error": "These weren't themselves checked against measurements. In 356 oxide cells both constants were a median 2% above those of a method in VASP, whose static constant erred by about 25% against measured oxides. That one was 1.6 to 1.8 times too high for five of nine films with much La or Zr, and only 0.4 to 0.6 of the four highest measured constants, those of Nb₂O₅, SrTa₂O₆, LaLuO₃ and a bismuth borate.", "electronic_dielectric_constant": 3.26, "static_dielectric_constant": 14.8, "mean_born_charges_e": {"Ga": 2.93, "Ge": 3.53, "O": -1.82, "W": 4.87, "Zn": 2.27}}, "run_times": ["r²SCAN+rVV10 relaxation, perturbation theory with a field and Allen–Feldman sums in our DFT code (102 atoms): 792 s on 16 vCPUs (AMD EPYC)."]}